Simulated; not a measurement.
{"title": "W dissolved in Mo", "series": ["Guests in Mo, on the host's site", "W in elemental metals, on the host's site"], "method": "Plane-wave PAW DFT in our DFT code, in a neutral periodic cell of the ideal crystal, of fixed size, at 0 K, with no zero-point energy or spin–orbit coupling. The learned potential PET-OMat-S 1.0 proposed starting structures, and gives none of the values. r²SCAN relaxed them with quicker settings: a 2×2×2 k-mesh, a smearing of 0.2 eV, coarser grids, larger cores for a host's late metals, and plane waves that fade out around 390 eV. r²SCAN's energies are single points at those structures, on a 5×5×5 mesh (interpolated from a coarser one) with that cutoff at 450 eV and a search for lower electronic and magnetic states, and are extrapolated from a smearing of 0.1 eV to none. PBEsol, RPBE and optB86b-vdW gave single points on the coarse mesh, with spin only where r²SCAN has moments and with those structures stretched to each one's own lattice, and take r²SCAN's correction for the mesh.", "definitions": "A solution energy is that of putting one guest atom in the crystal, and is positive where that costs energy. The guest comes from body-centred cubic W. A removed host atom joins the host. A relaxation volume is by how much the defect would swell a free crystal, from the cell's pressure. The strain energy is roughly what that swelling would take off the solution energy, and hasn't been taken off. A route's highest saddle includes the making of any vacancy, and so is its activation energy in equilibrium, along its easiest direction. Routes and sites that aren't listed aren't compared, and may be lower.", "known_errors": "These solution energies haven't been checked against measurements. In metals, solutes' activation energies by vacancies were on average 6% off the measured ones, and their differences 74%. That misses our mark for the differences. In tests, a final mesh 1.6 times as dense moved 9 solution energies by 0.03 eV on average (0.9% of their size, and 0.06 eV at most). Cells of twice the size moved 15 solution energies by 0.05 eV on average (1.4% of their size, and 0.19 eV at most). VASP in our DFT code's place moved 9 solution energies by 0.01 eV on average (0.3% of their size, and 0.03 eV at most).", "host": {"name": "Mo", "structure": "body-centred cubic", "space_group": "Im-3m (229)", "r²SCAN lattice constants, Å": [3.151, 3.151, 3.151], "r²SCAN bulk modulus, GPa": 273, "supercell": "108 sites, at least 13.37 Å from their images"}, "sites": {"on the Mo site": {"solution energy, eV": {"r²SCAN": 0.0, "PBEsol": -0.01, "RPBE": -0.01, "optB86b-vdW": -0.01}, "agreement": "r²SCAN, PBEsol, RPBE and optB86b-vdW put it from -0.01 to 0.00 eV.", "in r²SCAN": {"guest's nearest atoms' distances, Å": {"Mo": [2.73, 2.73, 2.73, 2.73, 2.73, 2.73, 2.73, 2.73, 3.15, 3.15, 3.15, 3.15, 3.15, 3.15]}, "guest's Bader charge, e": -0.18, "guest's Bader volume, Å³": 16.9, "guest's moment, μB": 0.0, "relaxation volume, Å³": 0.3, "those distances in the perfect crystal, Å": {"Mo": [2.73, 2.73, 2.73, 2.73, 2.73, 2.73, 2.73, 2.73, 3.15, 3.15, 3.15, 3.15, 3.15, 3.15]}, "guest's distance from the site, Å": 0.0, "largest move of a host atom, Å": 0.0, "strain energy of the fixed cell, eV": 0.0, "atoms around the guest (x y z from it, Å)": "Mo -1.58 -1.58 -1.58; Mo -1.58 -1.58 1.58; Mo -1.58 1.58 -1.58; Mo 1.58 1.58 -1.58; Mo 1.58 -1.58 -1.58; Mo -1.58 1.58 1.58; Mo 1.58 -1.58 1.58; Mo 1.58 1.58 1.58; Mo -3.15 0.00 0.00; Mo 0.00 3.15 0.00; Mo 0.00 0.00 -3.15; Mo 0.00 -3.15 0.00; Mo 0.00 0.00 3.15; Mo 3.15 0.00 0.00"}}}, "compared": {"each route's highest saddle over the guest on its lowest site, eV": {"by vacancies": {"r²SCAN": 4.75, "PBEsol": 4.45, "RPBE": 4.23, "optB86b-vdW": 4.32}}}, "run_times": ["r²SCAN relaxation of the perfect supercell, in our DFT code (108 atoms): 127 s on 16 vCPUs (AMD EPYC).", "r²SCAN single points at the full cutoff, on the fine mesh with a search for lower electronic states, and on the coarse mesh, in our DFT code, 2 runs (108 atoms): 882 to 1,456 s each on 16 vCPUs (AMD EPYC).", "single points in PBEsol, RPBE, optB86b-vdW, in our DFT code, 2 runs (108 atoms): 174 to 311 s each on 8 vCPUs (AMD EPYC).", "relaxations of a reference crystal or molecule in each functional, in our DFT code, 4 runs (1 atoms): 5 to 10 s each on 8 vCPUs (AMD EPYC).", "a search for single sites' forms with the learned potential PET-OMat-S 1.0, which only proposes structures (108 atoms): 47 s on 4 vCPUs (AMD EPYC).", "r²SCAN relaxations of one site, in our DFT code (108 atoms): 286 s on 8 vCPUs (Intel Xeon)."]}